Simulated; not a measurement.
{"formula": "SrCeN2", "space_group": "R-3m", "property": "band gap under pressure", "method": {"name": "r²SCAN, from cells of slightly less and more volume with the shape and atoms relaxed, at 0 K", "program": "dft", "known_error": "In our tests of r²SCAN on nine mostly stiff crystals without moments, the gap's dE/d ln V was on average 1.0 eV from the measured one and its dE/dP 7 meV per GPa, though a soft crystal's error per GPa can be many times that."}, "notes": ["The remaining notes are on the crystal's structure and ground state.", "The gap in r²SCAN is typically 20 to 30% too narrow, by our tests."], "values": {"gap_slope_with_pressure_meV_per_GPa": -10.7, "gap_slope_with_log_volume_eV": 1.33, "least_direct_gap_slope_with_log_volume_eV": 4.49, "hydrostatic_bulk_modulus_GPa": 124}, "structure": {"cell": {"a": 3.638, "c": 17.948}, "sites": [["Sr", "3a", 0, 0, 0], ["Ce", "3b", 0, 0, 0.5], ["N", "6c", 0, 0, 0.2357]], "relaxed_in": "r²SCAN", "starting_structure": "a measured one from the Crystallography Open Database"}, "ground_state": {"method": "r²SCAN", "program": "dft", "energy_above_hull_meV_per_atom": 0, "band_gap_eV": 1.42, "magnetic_order": "none"}, "notes_on_the_results": {"notes": ["With 2% less and more volume (steps of 0.02 in ln V), and the shape and atoms relaxed, the pressure changes by +2.58 and −2.37 GPa, which is a bulk modulus of 124 GPa. Each 1% of volume changes a by 0.30% and c by 0.40%.", "The r²SCAN gap changes by −28 meV when squeezed and by +25 meV when stretched, so dE/d ln V is 1.33 eV and dE/dP is −10.7 meV per GPa.", "The least direct gap changes by −93 meV when squeezed and by +87 meV when stretched, so its dE/d ln V is 4.49 eV and its dE/dP is −36.3 meV per GPa."]}, "run_times": {"this_property": ["r²SCAN relaxation in a fixed cell, 5 runs (4 atoms, 500 k-points): from 10 s (1 step) to 17 s (3 steps) on 4 vCPUs (AMD EPYC), summing to 65 s.", "r²SCAN single point with band energies, 3 runs (4 atoms, 196 k-points, bands at 36 k-points): 6 s each on 4 vCPUs (AMD EPYC), summing to 18 s.", "Together these used 5.5 vCPU-minutes."]}}